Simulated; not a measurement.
{"formula": "SmCuS2", "space_group": "P2_1/c", "property": "elastic stiffness", "method": {"name": "r²SCAN, from the stresses under strains of about 1% with the atoms relaxed, at 0 K", "program": "our DFT code", "known_error": "In our tests of r²SCAN on semiconductors and insulators without moments, the bulk modulus was typically 6% from the measured one (167 crystals), and the shear modulus 4%, mostly too high (57)."}, "notes": ["The constants are the independent ones, in Voigt's notation, with x along a and y in the plane of a and b.", "The first three moduli are a polycrystal's, as Hill's means of Reuss's and Voigt's bounds, and they give the sound speeds and the Debye temperature. The hydrostatic bulk modulus is a single crystal's, in the limit of zero pressure. The minimum conductivity is Cahill's estimate of what vibrations alone would carry in the same solid fully disordered, at high temperature, and isn't the crystal's.", "An elastically stable crystal can still have unstable vibrations.", "With 4f held in the core, any softening from those electrons' order or their response to a strain is left out. In our tests on 19 such crystals of trivalent lanthanides, eight of them elements, the bulk modulus was typically 4% from the measured one.", "The remaining notes are on the crystal's structure and ground state.", "Sm is calculated as trivalent, with its 4f electrons held in the core, so their moment and levels are left out. Its PAW file is pslibrary's, regenerated with an added f projector that was set by agreement with VASP.", "Sm's empty 4f level may really lie below the conduction band, and narrow the gap.", "r²SCAN puts Cu's and Ag's filled d levels too high, so such a compound's gap is typically 0.6 to 1.1 eV too narrow, and can close."], "caution": "The crystal's structure or ground state is in some doubt; see the notes after the results.", "structure": {"cell": {"a": 6.456, "b": 7.105, "c": 6.804, "beta": 97.62}, "sites": [["Sm", "4e", 0.1919, 0.0504, 0.3015], ["Cu", "4e", 0.4209, 0.6586, 0.4462], ["S", "4e", 0.0818, 0.726, 0.498], ["S", "4e", 0.4118, 0.1151, 0.7221]], "relaxed_in": "r²SCAN", "starting_structure": "a measured one from the Crystallography Open Database"}, "values": {"bulk_modulus_GPa": 84.2, "shear_modulus_GPa": 44.0, "young_modulus_GPa": 112, "poisson_ratio": 0.28, "elastically_stable": true, "elastic_constants_GPa": {"C11": 116, "C12": 58.7, "C13": 57.9, "C22": 172, "C23": 55.0, "C33": 135, "C44": 47.8, "C55": 39.4, "C66": 55.1, "C15": 5.0, "C25": -1.1, "C35": -6.4, "C46": -4.8}, "density_g_per_cm3": 5.97, "hydrostatic_bulk_modulus_GPa": 83.3, "bulk_modulus_bounds_GPa": [83.3, 85.1], "shear_modulus_bounds_GPa": [42.8, 45.2], "universal_anisotropy_index": 0.3, "bulk_over_shear_modulus": 1.91, "young_moduli_along_x_y_z_GPa": [81.5, 136, 99.7], "linear_compressibilities_along_x_y_z_per_TPa": [5.2, 2.75, 4.06], "longitudinal_sound_speed_km_per_s": 4.89, "transverse_sound_speed_km_per_s": 2.72, "mean_sound_speed_km_per_s": 3.02, "debye_temperature_K": 335, "minimum_lattice_thermal_conductivity_W_per_m_K": 0.8}, "ground_state": {"method": "r²SCAN", "program": "our DFT code", "energy_above_hull_meV_per_atom": 0, "magnetic_order_without_4f_moments": "none"}, "notes_on_the_results": {"notes": ["The remaining notes are on the crystal's structure and ground state.", "Learned potentials relaxed some other structures of this formula and put them higher, and DFT didn't calculate them, so one may still be lower."]}, "run_times": {"this_property": ["Our DFT code, r²SCAN relaxation in a fixed cell for the elastic constants, 9 runs (16 atoms, 60 k-points): from 9 s (1 step) to 23 s (5 steps) on 16 vCPUs (AMD EPYC), summing to 2.5 min."]}}